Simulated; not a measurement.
{"formula": "EuScSi2O7", "space_group": "C2", "property": "relaxed structure and formation energy", "method": {"name": "r²SCAN", "program": "dft", "known_error": "On oxides and halides in our tests, it missed measured formation enthalpies by 0.07 eV per atom and volumes by 1% on average. Its competing phases and elements may have used any of our builds. Put on one zero, their energies agreed within 0.13 meV per atom in nine of ten, but about one magnetic run in fifty ended in another state."}, "notes": ["A learned potential took the relaxation's first steps, and DFT finished it. No distortion of lower symmetry was looked for, except any that an order of spins or orbitals brings, so the crystal may be unstable against one.", "The hull is built from a list of measured and predicted phases of these elements, in the same method. Most of those were relaxed by a learned potential and then loosely by DFT, which in a few left the potential's cell as it was.", "In our tests the cohesive energies of 22 transition metals missed by 0.4 eV per atom on average, and a compound carries its elements' errors in proportion.", "A label such as O1 counts that element's sites, in the structure's order.", "Our list of phases has no other structure of this formula, so none was compared.", "r²SCAN puts Eu's filled 4f levels too high, which narrows the gap of a compound of divalent Eu or closes it, and its volume can be 5% too small. It also binds trivalent Eu too weakly, by about 0.6 eV for each Eu atom beyond its usual error, in our test against measurement.", "Beside the open 4f shell of trivalent Ce, Eu or Yb, the gap in r²SCAN usually opens at the 4f levels, and was 4 to 8 times too narrow in our tests on five oxides.", "r²SCAN can choose the wrong magnetic order, or give one to a crystal that really has none."], "caution": "Some of these results are doubtful; see the notes after them.", "values": {"formation_energy_eV_per_atom": -3.297, "energy_above_hull_meV_per_atom": 8, "cohesive_energy_eV_per_atom": 6.52, "band_gap_eV": 0.58, "gap_is_direct": false, "least_direct_gap_eV": 0.69, "density_g_per_cm3": 4.45, "volume_Å3_per_atom": 12.38, "magnetic_order": "ferromagnetic", "kind_of_order_is_decided_in_this_method": false, "net_moment_μB_per_formula_unit": 6.0, "dimensions_of_bonding": 3, "is_polar": true, "nearest_neighbours_Å": {"Si–O": 1.62, "Sc–O": 2.09, "Eu–O": 2.27}, "neighbours": {"Eu": "6 O (4 at 2.27 and 2 at 2.49 Å) [2 more O at 3.19 Å]", "Sc": "6 O (2 at 2.09, 2 at 2.11 and 2 at 2.15 Å) [ScO₆ octahedron, angles 80 to 112°]", "Si": "4 O (1 at 1.62, 2 at 1.63 and 1 at 1.65 Å) [SiO₄ tetrahedron, angles 103 to 113°]", "O1": "2 Si at 1.65 Å (152° apart)", "O2, O3 and O4": "1 Si at 1.62 to 1.63 Å, 1 Sc at 2.09 to 2.15 Å and 1 Eu at 2.27 to 2.49 Å"}, "shortest_distances_of_other_pairs_Å": {"Si–Si": 3.2, "Eu–Si": 3.37, "Sc–Si": 3.39, "Eu–Sc": 3.42}, "lowest_mixture_of_other_formulas": [{"formula": "Sc2Si2O7", "space_group": "C2/m", "share_of_atoms": 0.5, "formation_energy_eV_per_atom": -3.441, "structure_is_from": "the Materials Project"}, {"formula": "Eu5Si3O13", "space_group": "P6_3/m", "share_of_atoms": 0.382, "formation_energy_eV_per_atom": -3.287, "structure_is_from": "the Materials Project"}, {"formula": "SiO2", "space_group": "P3_221", "share_of_atoms": 0.109, "formation_energy_eV_per_atom": -3.021, "structure_is_from": "the Materials Project"}, {"formula": "O2", "space_group": "C2/m", "share_of_atoms": 0.009, "formation_energy_eV_per_atom": -0.028, "structure_is_from": "the Materials Project"}], "energy_above_that_mixture_meV_per_atom": 8}, "structure": {"cell": {"a": 6.797, "b": 8.773, "c": 4.661, "beta": 101.4}, "sites": [["Eu", "2a", 0, 0, 0], ["Sc", "2a", 0, 0.6098, 0], ["Si", "4c", 0.2166, 0.2927, 0.4148], ["O", "2b", 0, 0.2475, 0.5], ["O", "4c", 0.1209, 0.7967, 0.28], ["O", "4c", 0.2058, 0.4515, 0.2315], ["O", "4c", 0.2394, 0.6503, 0.788]], "relaxed_in": "r²SCAN", "before_relaxation": {"source": "a calculated one from the Alexandria database", "space_group": "C2", "cell": {"a": 6.866, "b": 8.846, "c": 4.732, "beta": 101.3}, "sites": [["Eu", "2a", 0, 0, 0], ["Sc", "2a", 0, 0.6084, 0], ["Si", "4c", 0.2154, 0.2924, 0.414], ["O", "2b", 0, 0.2449, 0.5], ["O", "4c", 0.1222, 0.7966, 0.2822], ["O", "4c", 0.2011, 0.451, 0.2317], ["O", "4c", 0.2374, 0.6503, 0.787]]}}, "notes_on_the_results": {"notes": ["The lowest orders that were compared lie within 1 meV per magnetic atom of each other, so in this method the crystal would order only below about 10 K, if at all, unless other pairs of spins couple more strongly.", "Through its 6 O, Eu shares edges with 3 Sc, and corners with 6 Si. Through its 6 O, Sc shares edges with 3 Eu, and corners with 6 Si. Through its 4 O, Si shares corners with 3 Eu, 3 Sc and 1 Si (Si–O–Si 152°).", "The formation energy is relative to distorted bcc Eu (antiferromagnetic in r²SCAN), hcp Sc (ferromagnetic in r²SCAN, unlike the real metal; the moments lower that metal by about 40 meV per Sc atom), diamond Si and O₂ molecules.", "Its Eu has a moment of about 6 μB, which marks it as trivalent, or nearly so. The real trivalent ion has no moment in its ground state, since its orbital moment, which is left out here, cancels its spin. r²SCAN also puts its one empty majority-spin 4f level at or just above the Fermi level, which closes any real gap or makes it far too narrow.", "The magnetic order is undecided, since the lowest states are too close to rank with confidence.", "The band gap is indirect, from a point near k = (0.3, 0, −0.19) to a point near k = (0.26, 0, 0.37). Both edges of the gap belong to the majority spin. The least direct gap within one spin lies at a point near k = (0.02, 0, 0.31). Here k is in the reciprocal axes of the conventional cell."]}, "run_times": {"relaxation_and_ground_state": ["The learned potential PET-OMat, first guess at the structure, which DFT may not use (11 atoms): 7 s on 4 vCPUs (AMD EPYC).", "r²SCAN single point, 5 runs (11 atoms, spin-polarised): from 21 s (75 k-points) to 31 s (96 k-points, light settings) on 4 vCPUs (Intel Xeon), summing to 2.3 min.", "r²SCAN single point, 7 runs (spin-polarised): from 9 s (22 atoms, 48 k-points, light settings) to 41 s (22 atoms, 144 k-points) on 16 vCPUs, summing to 2.6 min.", "r²SCAN relaxation (11 atoms, 144 k-points, spin-polarised, 5 steps): 23 s on 16 vCPUs (Intel Xeon).", "r²SCAN single point with band energies, 2 runs (11 atoms, 288 k-points, spin-polarised): 42 s (bands at 72 k-points) and 57 s (bands at 269 k-points) on 16 vCPUs (Intel Xeon).", "Together these used 84 vCPU-minutes."]}}